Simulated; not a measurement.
{"film": "hydrogenated amorphous silicon nitride (SiN:H) with 20% H", "guest": "W", "charge": "0", "method": "Plane-wave PAW DFT in our DFT code, at Γ, in fixed periodic cells with one added atom of the guest. Many starts were proposed by a learned potential, and r²SCAN found every structure here, with a cutoff of 330 eV, coarse grids and a held total spin. Energies are single points at those structures, with a free spin and the program's search for lower electronic states, in r²SCAN, r²SCAN+rVV10 and PBEsol at 570 eV, and in HSE06 and DD-PBE0 at 510 eV. (The cutoffs are smooth, and the program's warnings quote their upper ends, 10% higher.) Another method may prefer another site, spin or path than r²SCAN's. DD-PBE0 is PBE0 with 1/ε∞ of exact exchange, here 0.28. A full shell with a wide gap was tested for a magnetic state only in r²SCAN. There is no spin–orbit coupling, and no thermal or zero-point term. A cell's highest filled and lowest empty Kohn–Sham levels are given where they lie at the guest, shifted for its images, which can put them outside the gap.", "cells": "The film is modelled by 5 periodic cells, with no surface, which were chosen from 12 for a low energy and a wide gap. Each was built from chosen groups, with no dangling bond, by Wooten, Winer and Weaire's bond switching on our own rough springs, at a chosen 2.5 g/cm³, so its chemistry is assumed, and a deposited film has more defects. The learned potential PET-MAD-S 1.6 then relaxed each, with or without a brief anneal, and kept whichever of 40 or more local disturbances lowered it, and r²SCAN+rVV10 relaxed it to zero stress. This record uses 4 of them. Once relaxed, the fourth has one twofold N.", "check_against_measurements": "This film and charge haven't been checked. In the method's main check, which it missed, singly charged ions' barriers in SiO₂ and As₂Se₃ were about a quarter too low. Six looser comparisons were from 56% too low to 31% too high, and four disputed or doubtful measurements were missed by factors of 2 to 9.", "known_errors": "Cells' barriers scatter by a median 21% of their mean. A missed chain leaves a barrier too high, and a missed site too low. Searched twice as hard from another seed, 11 barriers under 2.8 eV moved by a mean of 7% (37% at worst). Higher ones are usually too high: 11 moved by a mean of 12% (39% at worst), mostly downwards. The RPA, at r²SCAN's structures, differed from 113 full shells' barriers by a mean of 4%, and VASP's r²SCAN from 14 barriers by 1%. In cells four times as large, 9 barriers at charge +1 moved by a mean of 1.4%, and 3 other saddles weren't found again. Real films have rarer and deeper traps, and other defects, than a few small cells do.", "film_alone": {"atoms_in_a_cell": {"Si": 44, "N": 62, "H": 26}, "density_g_per_cm3": 2.55, "r²SCAN_permittivity_at_Γ_as_a_median_of_three_cells": {"static": 6.71, "optical": 3.53}, "gap_at_Γ_eV": {"r²SCAN": 4.3, "r²SCAN+rVV10": 4.19, "PBEsol": 3.71, "HSE06": 5.17, "DD-PBE0": 6.19}, "flaws_summed_over_these_cells": {"N with 4 bonds": 1, "N with 2 bonds": 1}}, "definitions": "A cell's barrier is the highest top on the lowest chain of hops found that takes the guest from its lowest site to a site at least 10 Å away, and counts from the lowest site. The search, in r²SCAN, pulled the guest from the low sites in many directions, ran elastic bands between some of them, converged the saddles that mattered, and relaxed to both sides of each. The other methods were run only at the first site and r²SCAN's one or two highest tops, so they can miss their own highest. It's that atom's own barrier, with no field and no other defect. The charge is the whole cell's, and the barrier has no correction for its images. The film's strain energy is that of its atoms as they stand, with the guest taken away, over the untouched film. Its lasting change compares the last site with the first, each emptied and relaxed. Two of the film's atoms count as bonded up to 0.33 Å over their covalent radii's sum, unless both are Si, Ge, B or P and they share two or more N, O or C neighbours. A bond is listed as broken or made only if their distance also changes by over 0.5 Å, and a metal's contacts with metals, Si or Ge aren't listed.", "this_charge's_mean_energy_over_the_stablest_at_mid-gap_eV": {"r²SCAN": 0.0, "HSE06": 0.0}, "methods_spread_percent_of_r²SCAN's": 4, "methods_agree_on_the_cells'_order": true, "rates": {"about": "log₁₀ of the rate a second of such a move, from each method's mean barrier, with an assumed prefactor of 10¹³ a second, no field, and the film and the charge unchanged. An error of 0.2 eV is 1.5 powers of ten at 400 °C.", "100 °C": {"r²SCAN": -43.9, "r²SCAN+rVV10": -43.7, "PBEsol": -42.2, "HSE06": -44.1, "DD-PBE0": -44.4, "r²SCAN's_slowest_and_fastest_cells": [-65.5, -28.7]}, "400 °C": {"r²SCAN": -18.5, "r²SCAN+rVV10": -18.4, "PBEsol": -17.6, "HSE06": -18.7, "DD-PBE0": -18.8, "r²SCAN's_slowest_and_fastest_cells": [-30.5, -10.1]}}, "by_cell": {"cell 1": {"search": "7 paths that a learned potential proposed, 653 pulls (273 of them drawing together atoms of the film that had lost a bond) and 22 bands met 405 sites and 45 converged saddles, in 28,854 force calls, of which the last 7,629 gained little or nothing.", "r²SCAN": {"lowest_site": {"film's_bonds_changed": {"broken": {"Si–N": 3}, "made": {"Si–Si": 1, "Si–N": 1}}, "neighbours_Å": "H 1.83, N 1.96, N 2.06, N 2.07, Si 2.30", "guest's_Bader_charge_e": 1.44, "cell's_moment_μB": 0, "highest_filled_level": {"over_the_film's_valence_edge_eV": 1.04, "share_on_the_guest": 0.2}, "lowest_empty_level": {"over_the_film's_valence_edge_eV": 2.64, "share_on_the_guest": 0.45}, "film's_strain_energy_eV": 10.79, "atoms_within_3.6_Å_of_the_guest_xyz": "H 0.39 -1.64 0.71; N -0.85 0.28 1.75; N -0.55 -1.18 -1.59; N -0.94 1.76 -0.55; Si 2.05 1.00 -0.34; Si 1.99 -0.86 1.22; Si -2.36 1.15 -1.29; Si -0.47 -0.17 -2.96; N -2.92 -0.52 -0.74; H 0.78 0.61 -3.07; Si 0.04 0.39 3.20; N 1.43 -0.53 2.85; Si -2.15 -1.92 -1.52; Si -2.51 0.25 2.21; N 3.29 0.48 0.87; Si -0.59 3.43 -0.06; H 2.65 2.09 -1.16; N -1.88 0.86 -2.91"}, "highest_top": {"distance_from_the_lowest_site_Å": 1.5, "film's_bonds_changed_since_then": {"broken": {"Si–N": 3, "Si–Si": 1}, "made": {"Si–Si": 1, "Si–N": 2}}, "neighbours_Å": "N 1.84, N 2.05, Si 2.32, N 2.44, Si 2.57", "guest's_Bader_charge_e": 0.53, "cell's_moment_μB": 0, "highest_filled_level": {"over_the_film's_valence_edge_eV": 1.94, "share_on_the_guest": 0.42}, "lowest_empty_level": {"over_the_film's_valence_edge_eV": 3.03, "share_on_the_guest": 0.38}, "film's_strain_energy_eV": 8.52, "atoms_within_3.6_Å_of_the_guest_xyz": "N 1.03 -0.71 -1.35; N -2.02 -0.16 -0.29; Si 1.02 1.99 0.62; N 0.22 1.33 2.03; Si -1.60 -1.36 -1.34; H 2.49 -0.12 0.50; Si -0.86 2.26 -0.88; Si 0.69 0.61 -2.46; N -0.65 1.80 -2.52; Si -1.43 1.25 2.57; N -1.50 -2.86 -0.64; N 0.46 3.25 -0.34; H -1.47 -2.93 0.37; N -1.69 -0.38 2.91; H 1.00 -2.59 -1.96; Si -3.33 0.57 0.51; H 2.39 2.25 1.03; H -0.96 -1.01 3.18; H 1.94 1.39 -2.58; H 1.80 -1.99 2.36"}, "hops": [{"top_eV": 3.81, "neighbours_at_the_top_Å": "N 1.84, N 2.05, Si 2.32, N 2.44, Si 2.57", "next_site_eV": 1.32, "neighbours_there_Å": "H 1.70, N 1.71, Si 2.48, Si 2.67", "guest_moves_Å": 1.8, "film's_largest_move_Å": 2.5, "lesser_sites_passed": 4}, {"top_eV": 3.16, "neighbours_at_the_top_Å": "N 1.73, H 1.79, H 1.97, Si 2.42, Si 2.58", "next_site_eV": 1.3, "neighbours_there_Å": "H 1.68, N 1.94, N 2.06, Si 2.38, H 2.49, N 2.61", "guest_moves_Å": 1.2, "film's_largest_move_Å": 1.9, "lesser_sites_passed": 1}, {"top_eV": 2.71, "neighbours_at_the_top_Å": "H 1.70, N 1.98, N 2.10, H 2.19, N 2.19, N 2.67", "next_site_eV": 1.27, "neighbours_there_Å": "H 1.67, N 1.94, N 2.02, H 2.36, Si 2.48", "guest_moves_Å": 0.3, "film's_largest_move_Å": 0.5, "lesser_sites_passed": 1}, {"top_eV": 2.87, "neighbours_at_the_top_Å": "H 1.77, N 1.99, N 2.03, N 2.23, Si 2.29", "next_site_eV": 0.6, "neighbours_there_Å": "H 1.70, N 1.99, N 2.07, Si 2.27, N 2.42, H 2.53", "guest_moves_Å": 0.5, "film's_largest_move_Å": 3.6, "lesser_sites_passed": 2}, {"top_eV": 3.44, "top_is": "the highest point of a pull or a band, as no saddle converged", "neighbours_at_the_top_Å": "H 1.70, N 2.01, N 2.21, N 2.27, Si 2.56, N 2.60, N 2.68", "next_site_eV": 1.29, "neighbours_there_Å": "H 1.69, N 1.92, N 2.26, Si 2.29, N 2.39, N 2.55, N 2.90", "guest_moves_Å": 3.5, "film's_largest_move_Å": 3.6, "lesser_sites_passed": 5}, {"top_eV": 3.39, "top_is": "the highest point of a pull or a band, as no saddle converged", "neighbours_at_the_top_Å": "H 1.94, N 2.03, N 2.24, Si 2.44, N 2.56, Si 2.56", "next_site_eV": 1.1, "neighbours_there_Å": "H 1.69, H 1.73, N 2.40, Si 2.42, N 2.50, N 2.56, N 2.74, Si 2.79", "guest_moves_Å": 4.9, "film's_largest_move_Å": 2.4, "lesser_sites_passed": 6}], "film's_bonds_changed_at_the_end": {"broken": {"Si–H": 2, "Si–Si": 1, "Si–N": 1}, "made": {"Si–N": 3}}, "lasting_change_in_the_film_eV": -3.99}}, "cell 2": {"search": "6 paths that a learned potential proposed, 666 pulls (268 of them drawing together atoms of the film that had lost a bond) and 13 bands met 428 sites and 43 converged saddles, in 29,987 force calls, of which the last 7,819 gained little or nothing.", "r²SCAN": {"lowest_site": {"film's_bonds_changed": {"broken": {"Si–H": 1, "Si–N": 1, "N–H": 1}, "made": {"Si–N": 1, "Si–H": 1}}, "neighbours_Å": "H 1.70, H 1.75, N 2.08, N 2.24, N 2.26, N 2.36, Si 2.42", "guest's_Bader_charge_e": 1.43, "cell's_moment_μB": 2.0, "guest's_Hirshfeld_moment_μB": 1.37, "highest_filled_level": {"over_the_film's_valence_edge_eV": 1.59, "share_on_the_guest": 0.47}, "lowest_empty_level": {"over_the_film's_valence_edge_eV": 3.04, "share_on_the_guest": 0.47}, "film's_strain_energy_eV": 7.29, "atoms_within_3.6_Å_of_the_guest_xyz": "H -0.58 -0.90 1.32; H 0.19 0.30 -1.71; N -0.34 1.47 1.44; N 1.80 1.31 -0.31; N -2.20 0.16 -0.49; N 0.13 -1.98 -1.28; Si 1.46 -0.94 1.69; Si 0.91 2.37 0.81; H -2.51 0.90 0.14; Si 1.77 -2.34 -0.70; Si 0.49 0.98 -2.99; Si 3.20 0.27 -0.15; N 1.65 -2.58 0.99; Si -2.93 -1.39 0.15; Si -2.30 0.65 -2.27; N -1.86 -2.78 0.41; Si -0.24 -1.59 -2.98; N 0.41 3.35 -0.53; N 3.01 0.07 1.64; N 3.08 -1.25 -1.00; N -1.82 -0.89 -2.86; Si -1.32 1.86 2.74"}, "highest_top": {"distance_from_the_lowest_site_Å": 9.7, "film's_bonds_changed_since_then": {"broken": {"Si–H": 3}, "made": {"Si–H": 2, "Si–N": 1}}, "neighbours_Å": "H 1.71, H 1.75, N 2.21, N 2.21, N 2.54", "guest's_Bader_charge_e": 1.47, "cell's_moment_μB": 4.0, "guest's_Hirshfeld_moment_μB": 2.32, "highest_filled_level": {"over_the_film's_valence_edge_eV": 1.75, "share_on_the_guest": 0.55}, "lowest_empty_level": {"over_the_film's_valence_edge_eV": 2.98, "share_on_the_guest": 0.05}, "film's_strain_energy_eV": 9.48, "atoms_within_3.6_Å_of_the_guest_xyz": "H 0.01 -1.11 -1.29; H 1.69 0.00 -0.46; N -2.01 0.43 -0.79; N -1.14 -1.74 0.76; H 1.91 1.07 0.89; N 1.29 1.41 1.64; N -0.12 2.51 -0.34; H -1.93 -1.33 1.27; H 0.09 0.35 2.71; H 1.23 0.72 -2.38; H -2.76 0.11 -0.18; Si -1.83 2.12 -0.35; N 0.51 1.40 -2.62; H 2.76 -1.17 -0.36; Si 0.44 2.87 1.25; N 1.28 -2.08 2.07; Si -2.33 -0.33 -2.35; Si -1.86 -2.73 -0.61; N -0.76 0.28 3.28; N -2.44 1.94 1.33; Si -0.33 -2.72 2.08; H 1.17 -3.30 -0.25"}, "hops": [{"top_eV": 1.81, "neighbours_at_the_top_Å": "H 1.73, H 1.78, N 2.22, N 2.28, N 2.31, Si 2.62", "next_site_eV": 0.58, "neighbours_there_Å": "H 1.74, N 2.21, N 2.24, N 2.27, N 2.29, Si 2.62", "guest_moves_Å": 0.2, "film's_largest_move_Å": 3.3, "lesser_sites_passed": 1}, {"top_eV": 4.02, "neighbours_at_the_top_Å": "H 1.67, H 1.91, N 2.22, N 2.24, N 2.29, N 2.39, Si 2.52", "next_site_eV": 1.11, "neighbours_there_Å": "H 1.70, H 1.72, N 2.22, N 2.38, Si 2.52, N 2.52", "guest_moves_Å": 4.2, "film's_largest_move_Å": 4.3, "lesser_sites_passed": 4}, {"top_eV": 3.39, "top_is": "the highest point of a pull or a band, as no saddle converged", "neighbours_at_the_top_Å": "H 1.67, N 2.25, N 2.26, N 2.38, N 2.59", "next_site_eV": 1.77, "neighbours_there_Å": "H 1.70, H 1.71, N 2.37, N 2.40, N 2.47, Si 2.55, N 2.77", "guest_moves_Å": 0.1, "film's_largest_move_Å": 0.7, "lesser_sites_passed": 1}, {"top_eV": 3.04, "top_is": "the highest point of a pull or a band, as no saddle converged", "neighbours_at_the_top_Å": "H 1.72, H 1.76, N 2.37, N 2.40, N 2.40, Si 2.52", "next_site_eV": 1.4, "neighbours_there_Å": "H 1.71, H 1.74, N 1.97, H 2.07, Si 2.42, H 2.52, N 2.55", "guest_moves_Å": 3.6, "film's_largest_move_Å": 3.5, "lesser_sites_passed": 5}, {"top_eV": 3.66, "top_is": "the highest point of a pull or a band, as no saddle converged", "neighbours_at_the_top_Å": "H 1.69, H 1.69, H 2.01, Si 2.44, N 2.56, N 2.86", "next_site_eV": 2.04, "neighbours_there_Å": "H 1.70, H 1.71, H 2.06, N 2.23, N 2.35, Si 2.40, N 2.64", "guest_moves_Å": 2.2, "film's_largest_move_Å": 1.9, "lesser_sites_passed": 1}, {"top_eV": 4.13, "top_is": "the highest point of a pull or a band, as no saddle converged", "neighbours_at_the_top_Å": "H 1.71, H 1.75, N 2.21, N 2.21, N 2.54", "next_site_eV": 2.98, "neighbours_there_Å": "H 1.70, H 1.70, N 2.11, N 2.28, N 2.30, N 2.44, N 2.47", "guest_moves_Å": 4.4, "film's_largest_move_Å": 3.0, "lesser_sites_passed": 1}], "film's_bonds_changed_at_the_end": {"broken": {"Si–H": 3, "Si–N": 1}, "made": {"Si–H": 2, "Si–N": 1}}, "lasting_change_in_the_film_eV": 0.42}}, "cell 3": {"search": "896 pulls (333 of them drawing together atoms of the film that had lost a bond) and 26 bands met 427 sites and 66 converged saddles, in 36,679 force calls, of which the last 2,988 gained little or nothing.", "r²SCAN": {"first_site": {"film's_bonds_changed": {"broken": {"Si–N": 3, "Si–H": 3, "N–H": 3}, "made": {"Si–N": 3, "Si–H": 3, "N–H": 2}}, "neighbours_Å": "H 1.69, N 2.14, N 2.15, N 2.26, N 2.32, N 2.37", "guest's_Bader_charge_e": 1.45, "cell's_moment_μB": 0.0, "guest's_Hirshfeld_moment_μB": 0.02, "highest_filled_level": {"over_the_film's_valence_edge_eV": 1.55, "share_on_the_guest": 0.57}, "lowest_empty_level": {"over_the_film's_valence_edge_eV": 2.99, "share_on_the_guest": 0.56}, "film's_strain_energy_eV": 5.97, "atoms_within_3.6_Å_of_the_guest_xyz": "H 0.80 -1.49 0.08; N -0.75 1.25 1.57; N -1.68 -1.22 -0.56; N 2.15 0.70 0.04; N -1.47 1.53 -0.93; N -0.08 -0.03 -2.37; Si 0.64 -1.15 2.04; H 2.15 1.25 0.91; H -2.24 -1.66 0.19; Si -1.12 2.54 0.56; Si -0.37 1.66 -2.31; Si -2.64 0.18 -1.17; H 0.74 -0.32 -2.91; H 0.59 -2.65 -1.34; Si -0.88 -2.62 -1.40; Si 3.16 -0.71 0.46; Si 0.18 1.39 2.96; N 2.40 -1.40 1.85; Si 2.43 1.96 -1.23; N 0.98 2.64 -1.95; N 0.54 -0.19 3.48; N -0.45 -2.45 2.53"}, "highest_top": {"distance_from_the_lowest_site_Å": 3.6, "film's_bonds_changed_since_then": {"broken": {"N–H": 1}, "made": {"Si–H": 1, "N–H": 1}}, "neighbours_Å": "H 1.72, N 2.15, N 2.23, N 2.27, Si 2.52, N 2.58, N 2.59", "guest's_Bader_charge_e": 1.18, "cell's_moment_μB": 2.0, "guest's_Hirshfeld_moment_μB": 1.39, "highest_filled_level": {"over_the_film's_valence_edge_eV": 1.09, "share_on_the_guest": 0.45}, "lowest_empty_level": {"over_the_film's_valence_edge_eV": 2.5, "share_on_the_guest": 0.46}, "film's_strain_energy_eV": 4.42, "atoms_within_3.6_Å_of_the_guest_xyz": "H 0.12 1.22 -1.21; N -1.36 1.51 0.71; N 0.05 -2.06 -0.85; N -2.11 -0.83 0.15; H -1.37 1.23 1.69; Si 1.45 -1.19 -1.68; H -0.72 -0.93 2.24; N 1.86 0.03 1.78; N 2.37 0.31 -1.02; Si -0.79 0.48 -2.58; Si -2.70 0.77 -0.32; Si -1.74 -1.87 -1.20; H 0.30 -2.85 -0.25; Si 2.67 1.04 0.55; H 2.27 -0.90 1.78; Si -2.17 -1.12 1.88; N -2.24 1.38 -1.79; N 0.70 -0.54 -3.10; N -1.86 -0.91 -2.54; N 2.24 2.74 0.62"}, "hops": [{"top_eV": 2.0, "neighbours_at_the_top_Å": "H 1.79, N 1.99, N 2.22, N 2.34, N 2.36, Si 2.68", "next_site_eV": 0.49, "neighbours_there_Å": "N 2.01, N 2.19, N 2.35, N 2.38, N 2.41, Si 2.50, Si 2.60", "guest_moves_Å": 0.4, "film's_largest_move_Å": 3.8, "lesser_sites_passed": 1}, {"top_eV": 2.0, "top_is": "the highest point of a pull or a band, as no saddle converged", "neighbours_at_the_top_Å": "N 2.08, N 2.21, N 2.23, Si 2.48, Si 2.50, N 2.58", "next_site_eV": 0.45, "neighbours_there_Å": "H 1.68, N 2.13, N 2.25, N 2.27, Si 2.39, N 2.57", "guest_moves_Å": 0.6, "film's_largest_move_Å": 2.1, "lesser_sites_passed": 1}, {"top_eV": 2.28, "neighbours_at_the_top_Å": "H 1.72, H 1.74, N 2.12, N 2.17, N 2.26, N 2.37, Si 2.45", "next_site_eV": 0.96, "neighbours_there_Å": "H 1.72, H 1.74, N 2.12, N 2.16, N 2.26, N 2.38, Si 2.44", "guest_moves_Å": 0.1, "film's_largest_move_Å": 3.4, "lesser_sites_passed": 1}, {"top_eV": 3.09, "neighbours_at_the_top_Å": "H 1.72, N 2.15, N 2.23, N 2.27, Si 2.52, N 2.58, N 2.59", "next_site_eV": 0.73, "neighbours_there_Å": "H 1.69, H 2.03, N 2.08, N 2.19, N 2.38, N 2.62", "guest_moves_Å": 5.2, "film's_largest_move_Å": 3.4, "lesser_sites_passed": 9}, {"top_eV": 2.94, "top_is": "the highest point of a pull or a band, as no saddle converged", "neighbours_at_the_top_Å": "H 1.71, H 1.79, N 2.02, Si 2.33, N 2.35, N 2.80", "next_site_eV": 0.37, "neighbours_there_Å": "N 1.98, N 2.10, N 2.40, N 2.44, N 2.47, Si 2.68", "guest_moves_Å": 3.2, "film's_largest_move_Å": 1.6, "lesser_sites_passed": 5}, {"top_eV": 2.37, "top_is": "a site with next to no barrier beside it", "neighbours_at_the_top_Å": "N 1.98, N 2.04, Si 2.48, N 2.58, N 2.75", "next_site_eV": 2.37, "neighbours_there_Å": "N 1.98, N 2.04, Si 2.48, N 2.58, N 2.75", "guest_moves_Å": 3.4, "film's_largest_move_Å": 1.2, "lesser_sites_passed": 1}], "film's_bonds_changed_at_the_end": {"broken": {"Si–N": 3, "Si–H": 2, "N–H": 1}, "made": {"Si–H": 3, "Si–N": 3, "N–H": 1}}, "lasting_change_in_the_film_eV": 1.05}}, "cell 4": {"search": "782 pulls (317 of them drawing together atoms of the film that had lost a bond) and 27 bands met 546 sites and 41 converged saddles, in 41,955 force calls, of which the last 15,381 gained little or nothing.", "r²SCAN": {"first_site": {"film's_bonds_changed": {"broken": {"Si–N": 3, "Si–H": 2, "N–H": 1}, "made": {"Si–N": 2, "Si–H": 1, "N–H": 1}}, "neighbours_Å": "H 1.72, N 2.11, N 2.33, N 2.35, N 2.37, Si 2.56", "guest's_Bader_charge_e": 1.25, "cell's_moment_μB": 2.0, "guest's_Hirshfeld_moment_μB": 1.51, "highest_filled_level": {"over_the_film's_valence_edge_eV": 1.75, "share_on_the_guest": 0.56}, "lowest_empty_level": {"over_the_film's_valence_edge_eV": 3.47, "share_on_the_guest": 0.48}, "film's_strain_energy_eV": 6.17, "atoms_within_3.6_Å_of_the_guest_xyz": "H -1.21 1.21 -0.18; N 1.44 1.52 0.29; N 0.38 0.43 2.26; N -1.72 -1.31 0.93; N 0.64 -2.00 1.11; Si 1.76 -0.88 -1.64; Si -0.32 1.65 -2.00; H -2.50 -1.25 0.27; H 1.54 -2.38 0.86; Si 1.87 1.35 1.89; Si 0.72 -1.20 2.65; Si -0.85 -2.81 0.73; Si 1.40 3.05 -0.26; N -0.02 3.23 -1.20; N 3.26 -0.09 -1.20; N -1.05 -3.24 -0.95; H -1.70 1.79 -2.59"}, "highest_top": {"distance_from_the_lowest_site_Å": 3.3, "film's_bonds_changed_since_then": {"broken": {"Si–N": 1}, "made": {"Si–H": 1, "Si–N": 1}}, "neighbours_Å": "N 2.01, N 2.09, N 2.20, N 2.24, N 2.33, N 2.71", "guest's_Bader_charge_e": 1.55, "cell's_moment_μB": 2.0, "guest's_Hirshfeld_moment_μB": 1.55, "highest_filled_level": {"over_the_film's_valence_edge_eV": 2.07, "share_on_the_guest": 0.18}, "lowest_empty_level": {"over_the_film's_valence_edge_eV": 3.3, "share_on_the_guest": 0.31}, "film's_strain_energy_eV": 7.28, "atoms_within_3.6_Å_of_the_guest_xyz": "N -1.42 -0.71 1.24; N 0.32 2.07 0.07; N 0.66 -2.07 -0.36; N -1.04 0.26 -1.97; N 2.27 0.21 -0.47; Si -2.13 0.80 1.16; H -0.84 1.22 -2.25; N 0.89 -1.08 2.32; Si 1.80 1.94 -0.69; Si 1.98 -1.31 -1.39; H 2.84 0.10 0.36; Si 1.23 -2.43 1.20; Si -0.86 -0.72 2.84; Si -0.93 -2.91 -0.91; Si -2.78 0.25 -1.57; N 1.51 -0.53 -2.82; N -1.48 2.19 1.92; N -3.12 1.21 -0.16; Si -0.66 3.22 0.78; Si -0.15 -0.85 -3.29; N -0.57 -2.38 -2.56"}, "hops": [{"top_eV": 5.59, "top_is": "the highest point of a pull or a band, as no saddle converged", "neighbours_at_the_top_Å": "H 1.94, N 2.13, N 2.15, N 2.18, N 2.26, Si 2.31, Si 2.61", "next_site_eV": 2.09, "neighbours_there_Å": "N 1.96, N 2.01, Si 2.39, Si 2.46, N 2.61, N 2.77", "guest_moves_Å": 1.9, "film's_largest_move_Å": 1.4, "lesser_sites_passed": 1}, {"top_eV": 5.81, "neighbours_at_the_top_Å": "N 2.01, N 2.09, N 2.20, N 2.24, N 2.33, N 2.71", "next_site_eV": 4.27, "neighbours_there_Å": "N 1.86, N 2.00, N 2.25, N 2.27, N 2.34", "guest_moves_Å": 1.7, "film's_largest_move_Å": 2.4, "lesser_sites_passed": 4}, {"top_eV": 5.5, "neighbours_at_the_top_Å": "N 1.95, N 1.97, N 2.23, N 2.23, N 2.59", "next_site_eV": 1.69, "neighbours_there_Å": "N 2.02, N 2.03, N 2.21, N 2.38, Si 2.41, N 2.85", "guest_moves_Å": 0.9, "film's_largest_move_Å": 2.3, "lesser_sites_passed": 3}, {"top_eV": 4.69, "neighbours_at_the_top_Å": "N 2.02, N 2.10, N 2.20, N 2.23, N 2.59, N 2.64", "next_site_eV": 1.43, "neighbours_there_Å": "N 1.94, N 1.97, N 2.08, Si 2.37, N 2.52", "guest_moves_Å": 2.1, "film's_largest_move_Å": 3.8, "lesser_sites_passed": 1}, {"top_eV": 3.95, "neighbours_at_the_top_Å": "H 1.72, N 2.08, N 2.30, N 2.31, N 2.84", "next_site_eV": 0.84, "neighbours_there_Å": "H 1.69, H 1.69, N 1.98, N 2.03", "guest_moves_Å": 4.3, "film's_largest_move_Å": 6.0, "lesser_sites_passed": 5}, {"top_eV": 3.55, "neighbours_at_the_top_Å": "H 1.67, H 1.68, N 2.10, N 2.15, N 2.40", "next_site_eV": 2.74, "neighbours_there_Å": "H 1.66, H 1.68, N 2.10, N 2.17, N 2.17, N 2.82", "guest_moves_Å": 5.9, "film's_largest_move_Å": 6.6, "lesser_sites_passed": 4}], "film's_bonds_changed_at_the_end": {"broken": {"Si–H": 2, "Si–N": 2, "N–H": 1}, "made": {"Si–H": 2, "Si–N": 3}}, "lasting_change_in_the_film_eV": 1.26}}}, "doubts": ["Some of these results are doubtful; see the notes after them."], "notes_on_the_results": {"doubts": ["At the highest top in cell 2, in PBEsol, much of the spin lies in the film, away from the guest.", "At the highest top in cell 2, the state in r²SCAN, r²SCAN+rVV10, PBEsol, HSE06 and DD-PBE0 has a moment of about 4 μB, but the structure was found with 2.", "The highest top in cell 2 is the highest point of a pull or a band, as no saddle converged, so it's rough.", "In cell 2 the single points put the barrier far from the search's own, so an electronic state probably differs.", "At the lowest site in cell 3, the state in r²SCAN, r²SCAN+rVV10, PBEsol and HSE06 has a moment of about 0 μB, but the structure was found with 2.", "In cell 3 the guest leaves the film damaged, so a lower way probably exists, which may be a collective one.", "In cell 4 the guest leaves the film damaged, so a lower way probably exists, which may be a collective one."]}, "run_times": ["further relaxations at one charge, in r²SCAN at the searches' cutoff, in our DFT code, 4 runs (133 atoms): 107 to 190 s each on one H100.", "a stretch of the search for hops, in r²SCAN at the searches' cutoff, in our DFT code, 12 runs (133 atoms): 578 to 4,224 s each on one H100.", "searches for saddles and their ends with a learned potential, and not DFT, 8 runs (133 atoms): 740 to 1,052 s each on one shared H100.", "saddles from proposed paths, in r²SCAN at the searches' cutoff, in our DFT code, 2 runs (133 atoms): 205 to 440 s each on one H100.", "single points in r²SCAN, with the search for lower states, in our DFT code, 16 runs (132 to 133 atoms): 128 to 1,719 s each on 8 vCPUs (AMD EPYC 9755, Intel Xeon 6975P-C).", "single points in r²SCAN, then r²SCAN+rVV10, then PBEsol, with the search for lower states, in our DFT code, 10 runs (133 atoms): 199 to 651 s each on 8 vCPUs (AMD EPYC 9755).", "single points in HSE06, then DD-PBE0, with the search for lower states, in our DFT code, 10 runs (133 atoms): 31 to 60 s each on one H100.", "relaxations of the film with the guest taken out, in r²SCAN at the searches' cutoff, in our DFT code, 4 runs (132 atoms): 304 to 483 s each on 4 vCPUs (AMD EPYC 9755).", "bands that could complete a lower chain, in r²SCAN at the searches' cutoff, in our DFT code, 4 runs (133 atoms): 49 to 195 s each on one H100."]}